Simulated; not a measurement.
{"material": "In₀.₈₇₅Ga₀.₁₂₅As/MgSe₀.₉₃₇₅Te₀.₀₆₂₅ on GaSb(110)", "family": "junctions between semiconductors of different families", "design": {"substrate": "GaSb", "face": "110", "first": "In0.875Ga0.125As", "second": "MgSe0.9375Te0.0625"}, "junction": "In₀.₈₇₅Ga₀.₁₂₅As/MgSe₀.₉₃₇₅Te₀.₀₆₂₅ on GaSb(110)", "substrate": "GaSb", "face": "110", "method": "VASP. Each layer is strained to the substrate's lattice and relaxed in r²SCAN+rVV10. Its band edges are HSE06's, plus the shift that spin–orbit coupling gives the valence edge in r²SCAN. A superlattice of the two, relaxed in r²SCAN, lines them up. An alloy's conduction edge is the centre of its lowest unfolded valley. Its valence edge comes from the centre of its cell's three top levels, split again by the standard three-band formula, with its parents' calculated splitting under this strain and the cell's own strength of spin–orbit coupling.", "check_against_measurements": {"summary": "Against 14 measured junctions between families, the barrier for holes missed by 0.38 eV on average and by up to 0.75. Ten have germanium or its tin alloy as one side, six of them from one laboratory, and all ten steps came out too large in size. Only two join a III–V to a II–VI, and both came out about 0.2 eV too small. The other two, with silicon and copper chloride, came out 0.6 eV too small, and silicon-rich layers were left out of these rules after that was seen. Ten were measured on (001), where the offset depends on the interface's make-up, and all were calculated on (110). Barriers for electrons missed by 0.34 on average, their changes were no better than predicting none, and the gaps weren't scored.", "properties": {"barrier for holes": {"bar": "missed, with values 0.38 eV off on average against a bar of 0.34, though its error in a change is 0.17 where predicting no change has 0.49", "least_change_taken_as_resolved": "0.65 eV"}}, "failed": {"barrier for electrons": "an error in a change of 0.34 eV, against a bar of 0.17 and 0.33 for predicting no change"}}, "limits": "The atoms are at rest and the interfaces abrupt. Each layer is taken as coherent and uniform, whether or not it could be grown so. This method's gaps are mostly too small, by up to about 0.3 eV in cubic III–V compounds, 0.5 in cubic II–VI ones and 0.9 in ZnO, so it can close a narrow gap that is really open. Real interfaces between families mix and dope each other, which is left out. Against the centre of the top levels in cells of 256 atoms, in r²SCAN without spin–orbit coupling, an alloy's valence edge was mostly within 0.04 eV, but up to 0.12 too low in alloys of very unlike anions, whose highest, partly localised level lay up to 0.18 above it. The small cell also mixes the valleys, so the conduction edge can lie 0.3 eV above the cell's lowest level, and is then uncertain by about 0.1.", "definition": "A barrier is the step in energy that a carrier meets in passing from the first layer into the second, as the mean of the superlattice's two interfaces. For electrons it is the second layer's conduction edge less the first's, and for holes the first layer's valence edge less the second's.", "barriers_eV": {"HSE06": {"electrons": 1.293, "holes": 1.485}, "HSE06 with spin–orbit coupling": {"electrons": 1.293, "holes": 1.466}}, "alignment_as_calculated": "of type I, with both carriers in the first layer", "first_layer": {"material": "In0.875Ga0.125As", "cell": "one special quasirandom structure of 32 atoms", "unstrained_a_by_Vegards_law_A": 6.032, "mean_strain_in_plane_percent": 1.28, "strain_along_growth_axis_percent": -0.81, "mean_tensile_stress_in_plane_GPa": 1.5, "mean_bond_lengths_A": {"Ga–As": 2.506, "In–As": 2.646}, "band_gap_eV": {"HSE06": 0.253, "HSE06 with spin–orbit coupling": 0.177}, "HSE06_valleys_above_conduction_edge_eV": {"Γ": [0.0], "L": [1.1, 1.09, 1.27, 1.28], "X": [1.79, 1.79, 1.77], "Δ": [1.84, 1.85, 1.84]}, "splitting_of_top_two_valence_bands_from_its_parents_under_this_strain_eV": 0.102, "small_cells_own_highest_level_above_the_valence_edge_eV": 0.0, "structure_before_relaxing": {"cell_A": [[8.639, 0.0, 0.0], [0.0, 12.218, 0.0], [0.0, 0.0, 8.466]], "symbols": ["In", "As", "In", "As", "In", "As", "In", "As", "In", "As", "In", "As", "In", "As", "In", "As", "In", "As", "In", "As", "Ga", "As", "In", "As", "In", "As", "In", "As", "In", "As", "Ga", "As"], "positions_A": [[0.0, 0.0, 1.058], [0.0, 1.527, 3.175], [2.16, 3.054, 3.175], [2.16, 4.582, 1.058], [0.0, 0.0, 5.291], [0.0, 1.527, 7.408], [2.16, 3.054, 7.408], [2.16, 4.582, 5.291], [0.0, 6.109, 1.058], [0.0, 7.636, 3.175], [2.16, 9.164, 3.175], [2.16, 10.691, 1.058], [0.0, 6.109, 5.291], [0.0, 7.636, 7.408], [2.16, 9.164, 7.408], [2.16, 10.691, 5.291], [4.32, 0.0, 1.058], [4.32, 1.527, 3.175], [6.48, 3.054, 3.175], [6.48, 4.582, 1.058], [4.32, 0.0, 5.291], [4.32, 1.527, 7.408], [6.48, 3.054, 7.408], [6.48, 4.582, 5.291], [4.32, 6.109, 1.058], [4.32, 7.636, 3.175], [6.48, 9.164, 3.175], [6.48, 10.691, 1.058], [4.32, 6.109, 5.291], [4.32, 7.636, 7.408], [6.48, 9.164, 7.408], [6.48, 10.691, 5.291]]}, "structure_after_relaxing": {"cell_A": [[8.639, 0.0, 0.0], [0.0, 12.218, 0.0], [0.0, 0.0, 8.461]], "symbols": ["In", "As", "In", "As", "In", "As", "In", "As", "In", "As", "In", "As", "In", "As", "In", "As", "In", "As", "In", "As", "Ga", "As", "In", "As", "In", "As", "In", "As", "In", "As", "Ga", "As"], "positions_A": [[-0.021, -0.039, 1.039], [-0.007, 1.507, 3.172], [2.182, 3.017, 3.192], [2.17, 4.592, 1.047], [-0.017, -0.039, 5.306], [0.002, 1.536, 7.403], [2.181, 3.023, 7.386], [2.161, 4.621, 5.299], [-0.019, 6.13, 1.033], [0.002, 7.675, 3.181], [2.179, 9.181, 3.196], [2.158, 10.699, 1.059], [-0.018, 6.134, 5.308], [-0.105, 7.766, 7.389], [2.175, 9.18, 7.383], [2.259, 10.786, 5.291], [4.338, -0.041, 1.043], [4.333, 1.419, 3.272], [6.462, 3.008, 3.191], [6.47, 4.562, 1.058], [4.333, -0.032, 5.311], [4.32, 1.448, 7.31], [6.461, 3.014, 7.385], [6.481, 4.591, 5.287], [4.339, 6.12, 1.035], [4.32, 7.645, 3.171], [6.462, 9.178, 3.192], [6.478, 10.614, 0.963], [4.34, 6.127, 5.309], [4.418, 7.735, 7.403], [6.454, 9.193, 7.384], [6.381, 10.702, 5.38]]}}, "second_layer": {"material": "MgSe0.9375Te0.0625", "cell": "one special quasirandom structure of 32 atoms", "unstrained_a_by_Vegards_law_A": 5.966, "mean_strain_in_plane_percent": 2.4, "strain_along_growth_axis_percent": -1.99, "mean_tensile_stress_in_plane_GPa": 2.0, "mean_bond_lengths_A": {"Mg–Se": 2.599, "Mg–Te": 2.76}, "band_gap_eV": {"HSE06": 3.03, "HSE06 with spin–orbit coupling": 2.935}, "HSE06_valleys_above_conduction_edge_eV": {"Γ": [0.0], "X": [0.82, 0.82, 0.83], "Δ": [1.0, 1.0, 0.99], "L": [1.52, 1.52, 1.71, 1.71]}, "splitting_of_top_two_valence_bands_from_its_parents_under_this_strain_eV": 0.189, "small_cells_own_highest_level_above_the_valence_edge_eV": 0.051, "structure_before_relaxing": {"cell_A": [[8.639, 0.0, 0.0], [0.0, 12.218, 0.0], [0.0, 0.0, 8.318]], "symbols": ["Mg", "Se", "Mg", "Se", "Mg", "Se", "Mg", "Se", "Mg", "Se", "Mg", "Se", "Mg", "Se", "Mg", "Se", "Mg", "Se", "Mg", "Se", "Mg", "Se", "Mg", "Se", "Mg", "Se", "Mg", "Se", "Mg", "Se", "Mg", "Te"], "positions_A": [[0.0, 0.0, 1.04], [0.0, 1.527, 3.119], [2.16, 3.054, 3.119], [2.16, 4.582, 1.04], [0.0, 0.0, 5.199], [0.0, 1.527, 7.278], [2.16, 3.054, 7.278], [2.16, 4.582, 5.199], [0.0, 6.109, 1.04], [0.0, 7.636, 3.119], [2.16, 9.164, 3.119], [2.16, 10.691, 1.04], [0.0, 6.109, 5.199], [0.0, 7.636, 7.278], [2.16, 9.164, 7.278], [2.16, 10.691, 5.199], [4.32, 0.0, 1.04], [4.32, 1.527, 3.119], [6.48, 3.054, 3.119], [6.48, 4.582, 1.04], [4.32, 0.0, 5.199], [4.32, 1.527, 7.278], [6.48, 3.054, 7.278], [6.48, 4.582, 5.199], [4.32, 6.109, 1.04], [4.32, 7.636, 3.119], [6.48, 9.164, 3.119], [6.48, 10.691, 1.04], [4.32, 6.109, 5.199], [4.32, 7.636, 7.278], [6.48, 9.164, 7.278], [6.48, 10.691, 5.199]]}, "structure_after_relaxing": {"cell_A": [[8.639, 0.0, 0.0], [0.0, 12.218, 0.0], [0.0, 0.0, 8.27]], "symbols": ["Mg", "Se", "Mg", "Se", "Mg", "Se", "Mg", "Se", "Mg", "Se", "Mg", "Se", "Mg", "Se", "Mg", "Se", "Mg", "Se", "Mg", "Se", "Mg", "Se", "Mg", "Se", "Mg", "Se", "Mg", "Se", "Mg", "Se", "Mg", "Te"], "positions_A": [[0.002, -0.028, 1.034], [0.021, 1.586, 3.074], [2.162, 3.072, 3.092], [2.16, 4.616, 1.034], [0.113, 0.082, 5.169], [0.019, 1.585, 7.264], [2.158, 3.073, 7.245], [2.16, 4.612, 5.168], [0.006, 6.063, 1.033], [0.023, 7.623, 3.087], [2.16, 9.139, 3.099], [2.16, 10.708, 1.034], [-0.001, 6.079, 5.167], [0.024, 7.623, 7.248], [2.16, 9.139, 7.238], [2.16, 10.707, 5.168], [4.318, -0.028, 1.034], [4.301, 1.585, 3.074], [6.48, 3.032, 3.1], [6.48, 4.6, 1.034], [4.207, 0.082, 5.169], [4.299, 1.586, 7.264], [6.479, 3.032, 7.237], [6.48, 4.599, 5.168], [4.314, 6.063, 1.034], [4.296, 7.623, 3.089], [6.479, 9.033, 2.994], [6.479, 10.708, 1.034], [4.321, 6.079, 5.169], [4.297, 7.623, 7.249], [6.48, 9.033, 7.344], [6.48, 10.72, 5.169]]}}, "superlattice_before_relaxing": {"cell_A": [[8.639, 0.0, 0.0], [0.0, 12.218, 0.0], [0.0, 0.0, 33.461]], "symbols": ["In", "As", "In", "As", "In", "As", "In", "As", "In", "As", "In", "As", "In", "As", "In", "As", "In", "As", "In", "As", "Ga", "As", "In", "As", "In", "As", "In", "As", "In", "As", "Ga", "As", "In", "As", "In", "As", "In", "As", "In", "As", "In", "As", "In", "As", "In", "As", "In", "As", "In", "As", "In", "As", "Ga", "As", "In", "As", "In", "As", "In", "As", "In", "As", "Ga", "As", "Mg", "Se", "Mg", "Se", "Mg", "Se", "Mg", "Se", "Mg", "Se", "Mg", "Se", "Mg", "Se", "Mg", "Se", "Mg", "Se", "Mg", "Se", "Mg", "Se", "Mg", "Se", "Mg", "Se", "Mg", "Se", "Mg", "Se", "Mg", "Te", "Mg", "Se", "Mg", "Se", "Mg", "Se", "Mg", "Se", "Mg", "Se", "Mg", "Se", "Mg", "Se", "Mg", "Se", "Mg", "Se", "Mg", "Se", "Mg", "Se", "Mg", "Se", "Mg", "Se", "Mg", "Se", "Mg", "Se", "Mg", "Te"], "positions_A": [[8.619, 12.179, 1.039], [8.633, 1.507, 3.172], [2.182, 3.017, 3.192], [2.17, 4.592, 1.047], [8.622, 12.179, 5.306], [0.002, 1.536, 7.403], [2.181, 3.023, 7.386], [2.161, 4.621, 5.299], [8.62, 6.13, 1.033], [0.002, 7.675, 3.181], [2.179, 9.181, 3.196], [2.158, 10.699, 1.059], [8.621, 6.134, 5.308], [8.535, 7.766, 7.389], [2.175, 9.18, 7.383], [2.259, 10.786, 5.291], [4.338, 12.177, 1.043], [4.333, 1.419, 3.272], [6.462, 3.008, 3.191], [6.47, 4.562, 1.058], [4.333, 12.186, 5.311], [4.32, 1.448, 7.31], [6.461, 3.014, 7.385], [6.481, 4.591, 5.287], [4.339, 6.12, 1.035], [4.32, 7.645, 3.171], [6.462, 9.178, 3.192], [6.478, 10.614, 0.963], [4.34, 6.127, 5.309], [4.418, 7.735, 7.403], [6.454, 9.193, 7.384], [6.381, 10.702, 5.38], [8.619, 12.179, 9.5], [8.633, 1.507, 11.633], [2.182, 3.017, 11.653], [2.17, 4.592, 9.508], [8.622, 12.179, 13.767], [0.002, 1.536, 15.864], [2.181, 3.023, 15.847], [2.161, 4.621, 13.76], [8.62, 6.13, 9.494], [0.002, 7.675, 11.642], [2.179, 9.181, 11.657], [2.158, 10.699, 9.52], [8.621, 6.134, 13.769], [8.535, 7.766, 15.85], [2.175, 9.18, 15.844], [2.259, 10.786, 13.752], [4.338, 12.177, 9.504], [4.333, 1.419, 11.733], [6.462, 3.008, 11.652], [6.47, 4.562, 9.519], [4.333, 12.186, 13.772], [4.32, 1.448, 15.771], [6.461, 3.014, 15.846], [6.481, 4.591, 13.748], [4.339, 6.12, 9.496], [4.32, 7.645, 11.632], [6.462, 9.178, 11.653], [6.478, 10.614, 9.424], [4.34, 6.127, 13.77], [4.418, 7.735, 15.864], [6.454, 9.193, 15.845], [6.381, 10.702, 13.841], [0.002, 12.19, 17.957], [0.021, 1.586, 19.996], [2.162, 3.072, 20.014], [2.16, 4.616, 17.956], [0.113, 0.082, 22.091], [0.019, 1.585, 24.186], [2.158, 3.073, 24.167], [2.16, 4.612, 22.09], [0.006, 6.063, 17.955], [0.023, 7.623, 20.009], [2.16, 9.139, 20.021], [2.16, 10.708, 17.956], [8.638, 6.079, 22.089], [0.024, 7.623, 24.17], [2.16, 9.139, 24.16], [2.16, 10.707, 22.091], [4.318, 12.19, 17.956], [4.301, 1.585, 19.996], [6.48, 3.032, 20.022], [6.48, 4.6, 17.956], [4.207, 0.082, 22.091], [4.299, 1.586, 24.186], [6.479, 3.032, 24.159], [6.48, 4.599, 22.09], [4.314, 6.063, 17.956], [4.296, 7.623, 20.011], [6.479, 9.033, 19.916], [6.479, 10.708, 17.956], [4.321, 6.079, 22.091], [4.297, 7.623, 24.171], [6.48, 9.033, 24.266], [6.48, 10.72, 22.091], [0.002, 12.19, 26.226], [0.021, 1.586, 28.265], [2.162, 3.072, 28.283], [2.16, 4.616, 26.225], [0.113, 0.082, 30.36], [0.019, 1.585, 32.456], [2.158, 3.073, 32.437], [2.16, 4.612, 30.36], [0.006, 6.063, 26.224], [0.023, 7.623, 28.279], [2.16, 9.139, 28.291], [2.16, 10.708, 26.225], [8.638, 6.079, 30.359], [0.024, 7.623, 32.439], [2.16, 9.139, 32.43], [2.16, 10.707, 30.36], [4.318, 12.19, 26.225], [4.301, 1.585, 28.265], [6.48, 3.032, 28.292], [6.48, 4.6, 26.225], [4.207, 0.082, 30.361], [4.299, 1.586, 32.456], [6.479, 3.032, 32.428], [6.48, 4.599, 30.36], [4.314, 6.063, 26.226], [4.296, 7.623, 28.281], [6.479, 9.033, 28.185], [6.479, 10.708, 26.226], [4.321, 6.079, 30.361], [4.297, 7.623, 32.441], [6.48, 9.033, 32.536], [6.48, 10.72, 30.361]]}, "superlattice_after_relaxing": {"cell_A": [[8.639, 0.0, 0.0], [0.0, 12.218, 0.0], [0.0, 0.0, 33.461]], "symbols": ["In", "As", "In", "As", "In", "As", "In", "As", "In", "As", "In", "As", "In", "As", "In", "As", "In", "As", "In", "As", "Ga", "As", "In", "As", "In", "As", "In", "As", "In", "As", "Ga", "As", "In", "As", "In", "As", "In", "As", "In", "As", "In", "As", "In", "As", "In", "As", "In", "As", "In", "As", "In", "As", "Ga", "As", "In", "As", "In", "As", "In", "As", "In", "As", "Ga", "As", "Mg", "Se", "Mg", "Se", "Mg", "Se", "Mg", "Se", "Mg", "Se", "Mg", "Se", "Mg", "Se", "Mg", "Se", "Mg", "Se", "Mg", "Se", "Mg", "Se", "Mg", "Se", "Mg", "Se", "Mg", "Se", "Mg", "Se", "Mg", "Te", "Mg", "Se", "Mg", "Se", "Mg", "Se", "Mg", "Se", "Mg", "Se", "Mg", "Se", "Mg", "Se", "Mg", "Se", "Mg", "Se", "Mg", "Se", "Mg", "Se", "Mg", "Se", "Mg", "Se", "Mg", "Se", "Mg", "Se", "Mg", "Te"], "positions_A": [[8.648, 12.181, 1.122], [8.637, 1.591, 3.183], [2.183, 3.097, 3.226], [2.166, 4.554, 1.031], [8.622, 12.25, 5.315], [0.001, 1.607, 7.418], [2.178, 3.1, 7.411], [2.16, 4.704, 5.327], [8.649, 6.05, 1.187], [0.001, 7.771, 3.185], [2.182, 9.285, 3.15], [2.163, 10.694, 0.931], [8.619, 6.217, 5.315], [8.531, 7.836, 7.407], [2.172, 9.25, 7.396], [2.258, 10.847, 5.29], [4.316, 12.175, 1.173], [4.329, 1.507, 3.318], [6.461, 3.098, 3.169], [6.481, 4.563, 0.98], [4.329, 12.256, 5.341], [4.316, 1.523, 7.335], [6.46, 3.089, 7.396], [6.48, 4.663, 5.288], [4.317, 6.045, 1.148], [4.325, 7.734, 3.156], [6.463, 9.29, 3.238], [6.482, 10.697, 1.022], [4.34, 6.212, 5.306], [4.417, 7.805, 7.418], [6.453, 9.264, 7.423], [6.379, 10.776, 5.435], [8.617, 12.252, 9.525], [8.631, 1.58, 11.665], [2.178, 3.096, 11.678], [2.166, 4.666, 9.533], [8.62, 12.278, 13.823], [-0.001, 1.522, 15.998], [2.172, 2.975, 15.764], [2.157, 4.7, 13.792], [8.617, 6.201, 9.514], [0.001, 7.736, 11.668], [2.175, 9.252, 11.689], [2.155, 10.766, 9.542], [8.619, 6.229, 13.824], [8.522, 7.808, 15.936], [2.177, 9.17, 15.796], [2.255, 10.87, 13.785], [4.334, 12.248, 9.526], [4.329, 1.496, 11.748], [6.46, 3.086, 11.683], [6.468, 4.632, 9.539], [4.33, 12.28, 13.796], [4.318, 1.435, 15.847], [6.464, 2.974, 15.787], [6.479, 4.67, 13.791], [4.336, 6.19, 9.516], [4.315, 7.707, 11.664], [6.461, 9.241, 11.672], [6.476, 10.686, 9.456], [4.336, 6.221, 13.833], [4.429, 7.763, 15.969], [6.45, 9.196, 15.738], [6.38, 10.791, 13.834], [-0.016, 12.122, 18.011], [0.02, 1.542, 20.024], [2.159, 3.021, 19.975], [2.162, 4.616, 17.928], [0.114, 0.025, 22.096], [0.016, 1.53, 24.179], [2.162, 3.001, 24.149], [2.162, 4.541, 22.07], [-0.019, 6.082, 17.912], [0.025, 7.553, 20.028], [2.158, 9.053, 20.055], [2.158, 10.678, 18.05], [8.641, 6.01, 22.095], [0.022, 7.574, 24.158], [2.162, 9.084, 24.151], [2.162, 10.657, 22.092], [4.329, 12.125, 17.953], [4.301, 1.54, 19.977], [6.481, 2.973, 20.032], [6.473, 4.567, 17.987], [4.208, 0.029, 22.068], [4.306, 1.526, 24.165], [6.48, 2.978, 24.144], [6.479, 4.544, 22.086], [4.334, 6.071, 17.951], [4.294, 7.561, 20.047], [6.479, 8.942, 19.846], [6.475, 10.6, 17.85], [4.32, 6.011, 22.103], [4.301, 7.575, 24.162], [6.481, 8.997, 24.202], [6.48, 10.666, 22.003], [0.002, 12.132, 26.206], [0.017, 1.523, 28.241], [2.163, 2.994, 28.238], [2.162, 4.554, 26.195], [0.115, -0.002, 30.317], [0.021, 1.55, 32.377], [2.162, 3.033, 32.407], [2.163, 4.541, 30.306], [0.011, 6.004, 26.205], [0.023, 7.566, 28.259], [2.163, 9.075, 28.241], [2.162, 10.66, 26.199], [8.642, 5.995, 30.32], [0.026, 7.559, 32.393], [2.161, 9.087, 32.364], [2.164, 10.644, 30.293], [4.32, 12.134, 26.205], [4.306, 1.519, 28.252], [6.481, 2.97, 28.249], [6.481, 4.548, 26.199], [4.211, 0.004, 30.342], [4.305, 1.548, 32.421], [6.484, 3.001, 32.373], [6.481, 4.54, 30.296], [4.312, 6.003, 26.205], [4.301, 7.567, 28.255], [6.481, 8.983, 28.157], [6.481, 10.651, 26.184], [4.323, 5.996, 30.312], [4.3, 7.569, 32.373], [6.484, 8.984, 32.532], [6.482, 10.652, 30.339]]}, "run_times": ["r²SCAN+rVV10 relaxation of a strained layer in VASP, 2 runs (32 atoms): 1,805 to 1,852 s each on 16 vCPUs (AMD EPYC).", "r²SCAN and HSE06 levels of a strained layer in VASP, 2 runs (32 atoms): 1,396 to 2,854 s each on 16 vCPUs (AMD EPYC).", "r²SCAN levels of a strained layer, without and with spin–orbit coupling, in VASP, 2 runs (32 atoms): 501 to 640 s each on 16 vCPUs (AMD EPYC, Intel Xeon).", "r²SCAN relaxation of the superlattice in VASP (128 atoms): 4,032 s on 60 vCPUs (AMD EPYC)."]}